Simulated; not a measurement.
{"formula": "CsK3Tl2Br6", "space_group": "C2/m", "property": "relaxed structure and formation energy", "method": {"name": "r²SCAN+rVV10", "program": "our DFT code"}, "notes": ["A learned potential took the relaxation's first steps, and DFT finished it. No distortion of lower symmetry was looked for, except any that an order of spins or orbitals brings, so the crystal may be unstable against one.", "The values with spin–orbit coupling rest on a further run, with no atom moved. All the others leave it out. In our tests on six compounds, our DFT code and VASP differed by 0.01 eV per atom on average in the coupling's effect on the formation energy.", "The hull is built from a list of measured and predicted phases of these elements, in the same method. Most of those were relaxed by a learned potential and then loosely by DFT, which in a few left the potential's cell as it was.", "Without spin–orbit coupling, which lowers free atoms of Tl, Pb, Bi and Po, the cohesive energy is too high.", "A label such as K1 counts that element's sites, in the structure's order.", "The formation energy is relative to bcc Cs, bcc K, hcp Tl and solid Br₂.", "Our list of phases has no other structure of this formula, so none was compared.", "Without spin–orbit coupling, the gap in r²SCAN+rVV10 of a halide of Tl or Pb is typically about 10% too narrow.", "With spin–orbit coupling a gap in r²SCAN+rVV10 is usually too narrow, so it needn't be nearer the real one than the gap without."], "structure": {"cell": {"a": 20.681, "b": 4.686, "c": 9.525, "beta": 104.53}, "sites": [["Cs", "2a", 0, 0, 0], ["K", "2c", 0, 0, 0.5], ["K", "4i", 0.3342, 0, 0.171], ["Tl", "4i", 0.3315, 0, 0.6655], ["Br", "4i", 0.1665, 0, 0.5836], ["Br", "4i", 0.1743, 0, 0.0819], ["Br", "4i", 0.4987, 0, 0.2712]], "relaxed_in": "r²SCAN+rVV10", "before_relaxation": {"source": "a calculated one from the Alexandria database", "space_group": "C2/m", "cell": {"a": 21.085, "b": 4.815, "c": 9.693, "beta": 103.73}, "sites": [["Cs", "2a", 0, 0, 0], ["K", "2c", 0, 0, 0.5], ["K", "4i", 0.3334, 0, 0.1713], ["Tl", "4i", 0.331, 0, 0.6652], ["Br", "4i", 0.167, 0, 0.5832], ["Br", "4i", 0.1735, 0, 0.0827], ["Br", "4i", 0.4987, 0, 0.2692]]}}, "values": {"formation_energy_eV_per_atom": -1.623, "energy_above_hull_meV_per_atom": 28, "cohesive_energy_eV_per_atom": 3.05, "band_gap_eV": 4.03, "gap_is_direct": true, "least_direct_gap_eV": 4.03, "density_g_per_cm3": 4.23, "volume_Å3_per_atom": 37.23, "magnetic_order": "none", "formation_energy_with_spin_orbit_eV_per_atom": -1.592, "band_gap_with_spin_orbit_eV": 3.75, "least_direct_gap_with_spin_orbit_eV": 3.75, "dimensions_of_bonding": 3, "is_polar": false, "nearest_neighbours_Å": {"K–Br": 3.2, "Tl–Br": 3.3, "Cs–Br": 3.49}, "neighbours": {"Cs": "6 Br at 3.49 Å [CsBr₆ octahedron, angles 84 to 96°]", "K1": "6 Br (4 at 3.20 and 2 at 3.33 Å) [KBr₆ octahedron, angles 86 to 94°]", "K2": "6 Br at 3.20 to 3.33 Å [KBr₆ octahedron, angles 87 to 94°]", "Tl": "6 Br at 3.30 to 3.41 Å [TlBr₆ octahedron, angles 86 to 95°]", "Br1": "3 Tl (1 at 3.30 and 2 at 3.34 Å) and 3 K (2 at 3.31 and 1 at 3.33 Å)", "Br2": "3 K (1 at 3.20 and 2 at 3.33 Å), 2 Tl at 3.38 Å and 1 Cs at 3.49 Å", "Br3": "3 K (2 at 3.20 and 1 at 3.30 Å), 1 Tl at 3.41 Å and 2 Cs at 3.49 Å"}, "lowest_mixture_of_other_formulas": [{"formula": "KBr", "space_group": "Fm-3m", "share_of_atoms": 0.5, "formation_energy_eV_per_atom": -1.979, "structure_is_from": "the Materials Project"}, {"formula": "TlBr", "space_group": "Pm-3m", "share_of_atoms": 0.333, "formation_energy_eV_per_atom": -0.954, "structure_is_from": "the Materials Project"}, {"formula": "CsBr", "space_group": "Pm-3m", "share_of_atoms": 0.167, "formation_energy_eV_per_atom": -2.06, "structure_is_from": "the Materials Project"}], "energy_above_that_mixture_meV_per_atom": 28}, "notes_on_the_results": {"notes": ["Through its 6 Br, Tl shares edges with 4 Tl. That count leaves out Cs and K.", "No moments survive from a start with parallel spins.", "The band gap is direct, at the zone-boundary point k = (1, 0, −0.5). Here k is in the reciprocal axes of the conventional cell."], "on_the_method": {"known_error": "On compounds with a large volume per atom in our tests, it missed measured formation enthalpies by 0.06 eV per atom and volumes by 1.7% on average. Its competing phases and elements may have used any of our builds. Put on one zero, their energies agreed within 0.13 meV per atom in nine of ten, but about one magnetic run in fifty ended in another state."}}, "run_times": {"relaxation_and_ground_state": ["The learned potential PET-MAD, first guess at the structure, which DFT may not use (12 atoms): 15 s on 4 vCPUs (AMD EPYC).", "Our DFT code, r²SCAN+rVV10 single point, 2 runs (12 atoms): 11 s (15 k-points) and 19 s (24 k-points, spin-polarised) on 4 vCPUs (Intel Xeon).", "Our DFT code, r²SCAN+rVV10 relaxation, 2 runs (12 atoms): 9 s (24 k-points, 7 steps) and 10 s (96 k-points, 2 steps) on 16 vCPUs (Intel Xeon).", "Our DFT code, r²SCAN+rVV10 single point with band energies (12 atoms, 24 k-points, bands at 76 k-points): 8 s on 16 vCPUs (AMD EPYC).", "Our DFT code, r²SCAN+rVV10 single point with band energies (12 atoms, 24 k-points, bands at 18 k-points): 18 s on 4 vCPUs (Intel Xeon).", "Our DFT code, r²SCAN+rVV10+SOC single point with band energies, 2 runs (12 atoms, 15 k-points): 10 s (bands at 10 k-points) and 14 s (with a search for the band edges over many further k-points) on 16 vCPUs (Intel Xeon).", "Together these used 18 vCPU-minutes."]}}